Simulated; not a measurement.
{"formula": "NdRuSi2", "space_group": "P2_1/m", "property": "Mössbauer parameters", "of": {"nucleus": "99Ru"}, "method": {"name": "r²SCAN", "program": "our DFT code", "known_error": "In our tests its isomer shifts missed 11 measured ones by 0.06 mm/s on average, of a range of 1.9."}, "notes": ["The parameters are for atoms at rest. Velocities are for the γ ray of 89.4 keV. The coupling is eQVzz, for the excited level's tabulated quadrupole moment Q of +231 mb (Stone, IAEA, INDC(NDS)-0833, 2021).", "The isomer shift is against Ru metal, from the density at the nucleus by a straight line that is fitted to the measured shifts of 11 sites. Four of those are complex ions, which we calculated in salts of our own choice. We haven't compared this nucleus's calculated couplings with measured ones. Any hyperfine field from the 4f moments of Nd is left out.", "The remaining notes are on the crystal's structure and ground state.", "Nd is calculated as trivalent, with its 4f electrons held in the core, so their moment and levels are left out. Its PAW file is pslibrary's, regenerated with an added f projector that was set by agreement with VASP."], "caution": "The crystal's structure or ground state is in some doubt; see the notes after the results.", "structure": {"cell": {"a": 4.474, "b": 4.083, "c": 8.28, "beta": 102.24}, "sites": [["Nd", "2e", 0.0895, 0.25, 0.2016], ["Ru", "2e", 0.3812, 0.25, 0.6121], ["Si", "2e", 0.4628, 0.25, 0.9076], ["Si", "2e", 0.8317, 0.25, 0.5069]], "relaxed_in": "r²SCAN", "starting_structure": "a measured one from the Crystallography Open Database"}, "values": {"sites": {"Ru": {"isomer_shift_mm_per_s": -0.26, "quadrupole_coupling_mm_per_s": -0.25, "Vzz_1e21_V_per_m2": -3.19, "asymmetry": 0.24, "Vzz_axis": "at 64° to its shortest bond (to Si)"}}}, "ground_state": {"method": "r²SCAN", "program": "our DFT code", "energy_above_hull_meV_per_atom": 0, "magnetic_order_without_4f_moments": "none"}, "notes_on_the_results": {"notes": ["By Löwdin's projections, Ru's d orbitals hold 7.56 electrons, and dxy + dx²−y² − (dxz + dyz)/2 − dz² is −0.01, with z along the axis of Vzz. These counts move charge from anions to cations, so they compare only between sites with like neighbours, and to about 0.03 electron. A positive imbalance makes Vzz more positive, but uneven p orbitals, which aren't counted, often outweigh it.", "The remaining notes are on the crystal's structure and ground state.", "Learned potentials relaxed some other structures of this formula and put them higher, and DFT didn't calculate them, so one may still be lower."]}, "run_times": {"this_property": ["Our DFT code, r²SCAN single point with electric field gradients, 2 runs (8 atoms): 15 s (1,260 k-points) and 23 s (2,640 k-points) on 16 vCPUs (AMD EPYC).", "Our DFT code, r²SCAN single point (8 atoms, 600 k-points): 11 s on 16 vCPUs (AMD EPYC).", "Together these used 13 vCPU-minutes."]}}